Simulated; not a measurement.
{"formula": "KCoF3", "space_group": "Pm-3m", "property": "the elastic constants, and the bulk, shear and Young's moduli", "method": {"name": "small strains, starting from the crystal as relaxed in optB88-vdW", "program": "VASP 6.6.1", "run_in": "optB88-vdW", "as_run": ["VASP strained the relaxed crystal, in optB88-vdW."], "in_general": "The cell is strained slightly along each independent direction, its atoms are relaxed, and the elastic constants are read from the stresses, in the ground state's own method and magnetic order. The moduli are Hill's means for a dense polycrystal at 0 K. They say how a perfect crystal gives at first, and nothing of when it yields or breaks. Our DFT code, VASP or ABINIT gives the forces and stresses, and our own scripts fit the constants to them. Outside our DFT code they also relax the atoms, and they correct VASP's stress for its cutoff."}, "notes": ["VASP strained the relaxed crystal, in optB88-vdW."], "values": {"bulk_modulus_in_GPa": null, "shear_modulus_in_GPa": null, "Young's_modulus_in_GPa": null}, "structure": {"cell": {"a": 4.071}, "sites": [["K", "1a", 0, 0, 0], ["Co", "1b", 0.5, 0.5, 0.5], ["F", "3c", 0, 0.5, 0.5]], "relaxed_in": "optB88-vdW", "starting_structure": "a measured one from the Crystallography Open Database"}, "notes_on_the_results": {"notes": ["Stiffness: no result. This state's structure is not its own minimum, so it has no elastic constants."]}}